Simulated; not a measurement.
{"series": "The residual resistivity of Cu (fcc) with Ni on sites of Cu", "what_changes": "their number", "about": "These values are gathered from the members' own records, and the series may have further members that aren't given here. A pair of members is compared in the methods that have both. The methods disagree on it if two put it in opposite orders, each by more than any stated margin, and it's otherwise too close to tell if one is within that margin. Signs are counted likewise. A percentage is null where the mean size is within the margin. Agreement between methods doesn't show that they're right.", "quantities": [{"quantity": "the residual resistivity, in µΩ·cm", "methods_and_checks": ["The Kubo–Greenwood formula on plane-wave DFT in VASP, with our own extrapolation from an added scattering rate η to none, in three random supercells of about 200 sites, with their atoms at rest after relaxations by a learned potential and then PBEsol. The cells' scatter leaves a value unsure by several per cent or more, in all the methods alike, so close members' order is unsure. We didn't calculate whether a crystal would hold so much disorder. We compared about 680 of our results with about 3 defects for each 100 sites, in PBEsol, with the dilute limit by another method and program, which they needn't match exactly. In hosts with ample carriers, about 530 defects with no spin gave a median of 0.99 times that limit, with four fifths between 0.78 and 1.22 times, and all between 0.3 and 2.5. Another 70 weak scatterers, whose limit is under 5 µΩ·cm, gave 0.8 to 2.3 times, and 34 that were run with spin 0.2 to 1.9. In semimetals and other hosts with few carriers, 46 gave 0.1 to 3.3 times. That leaves out the cases that we call unresolved and ten whose guests lay in another place, and no larger amount was compared. The functionals share these errors, so their spread is no bound on them. This method narrowly passed its lab check on crystals. r²SCAN (or PBEsol, for three with moments) was off by a factor of 1.32 on average, where our limit for passing is 1.35, against the measured residual resistivities of 21 crystals with 2 to 26% of vacancies or solutes. It gave 0.6 to 1.3 times the measured value, but 3.5 times for one nitride whose perfect crystal is unstable. It put in the right order all ten pairs that differ only in amount, and whose measured values differ by over 20%. None had interstitials or exchanged atoms, and none was of NiAl, TiN, Ru, Mo, Rh or Ir."], "members": [{"member": "5.8 for each 100 of all its sites", "r²SCAN": 4.2, "PBEsol": 4.2, "LDA": 4.1}, {"member": "25.0 for each 100 of all its sites", "r²SCAN": 14.8, "PBEsol": 14.6, "LDA": 14.3}], "agreement": {"margin": 2.0, "all methods": {"on_each_member's_sign": {"agree": 2, "disagree": 0}, "on_each_pair's_order": {"agree": 1, "disagree": 0}}, "PBEsol against r²SCAN": {"on_each_member's_sign": {"agree": 2, "disagree": 0}, "on_each_pair's_order": {"agree": 1, "disagree": 0}, "mean_difference": -0.1, "mean_absolute_difference_as_percent_of_the_mean_size": 1.1, "mean_absolute_difference_in_changes_between_members_as_percent_of_their_mean_size": 1.9}, "LDA against r²SCAN": {"on_each_member's_sign": {"agree": 2, "disagree": 0}, "on_each_pair's_order": {"agree": 1, "disagree": 0}, "mean_difference": -0.3, "mean_absolute_difference_as_percent_of_the_mean_size": 3.2, "mean_absolute_difference_in_changes_between_members_as_percent_of_their_mean_size": 3.8}}}]}